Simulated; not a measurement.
{"formula": "InCl", "space_group": "Cmcm", "property": "relaxed structure and formation energy", "method": {"name": "r²SCAN+rVV10", "program": "dft", "known_error": "On layered crystals in our tests, it missed measured formation enthalpies by 0.08 eV per atom and volumes by 1.9% on average. Its competing phases and elements may have used any of our builds. Put on one zero, their energies agreed within 0.13 meV per atom in nine of ten, but about one magnetic run in fifty ended in another state."}, "notes": ["A learned potential took the relaxation's first steps, and DFT finished it. No distortion of lower symmetry was looked for, except any that an order of spins or orbitals brings, so the crystal may be unstable against one.", "The hull is built from a list of measured and predicted phases of these elements, in the same method. Most of those were relaxed by a learned potential and then loosely by DFT, which in a few left the potential's cell as it was.", "The formation energy is relative to fcc In and Cl₂ molecules.", "The gap of a halide in r²SCAN+rVV10 is typically 25 to 35% too narrow, by our tests."], "structure": {"cell": {"a": 4.187, "b": 12.122, "c": 4.434}, "sites": [["In", "4c", 0, 0.1075, 0.25], ["Cl", "4c", 0, 0.3395, 0.25]], "relaxed_in": "r²SCAN+rVV10", "before_relaxation": {"source": "a calculated one from the Materials Project", "space_group": "Cmcm", "cell": {"a": 4.327, "b": 12.215, "c": 4.434}, "sites": [["In", "4c", 0, 0.1097, 0.25], ["Cl", "4c", 0, 0.3404, 0.25]]}}, "values": {"formation_energy_eV_per_atom": -1.003, "energy_above_hull_meV_per_atom": 7, "cohesive_energy_eV_per_atom": 2.98, "band_gap_eV": 1.11, "gap_is_direct": false, "least_direct_gap_eV": 1.25, "density_g_per_cm3": 4.44, "volume_Å3_per_atom": 28.13, "magnetic_order": "none", "dimensions_of_bonding": 2, "is_polar": false, "nearest_neighbours_Å": {"In–Cl": 2.81}, "neighbours": {"In": "5 Cl (1 at 2.81 and 4 at 3.12 Å) and 2 In at 3.42 Å", "Cl": "5 In (1 at 2.81 and 4 at 3.12 Å)"}, "lowest_mixture_of_other_formulas": [{"formula": "In7Cl9", "space_group": "Pa-3", "share_of_atoms": 0.889, "formation_energy_eV_per_atom": -1.137, "structure_is_from": "the Materials Project"}, {"formula": "In", "share_of_atoms": 0.111}], "energy_above_that_mixture_meV_per_atom": 7}, "measured": ["Measured on InCl (P213): cohesive energy 2.95 eV per atom.", "Measured: density 4.18 g/cm³ (red, 298 K).", "Measured: density 4.18 g/cm³ (red form).", "Measured on InCl (cubic, P213): formation enthalpy -186.2 kJ/mol (298 K).", "Measured on InCl (II): formation enthalpy -44.5 kcal/mol (298 K).", "Measured on InCl (cubic, P213): formation enthalpy -186 kJ/mol, or -0.964 eV/atom.", "Measured on InCl (P213): volume 29.56 Å³/atom (diffraction)."], "notes_on_the_results": {"notes": ["Through its 5 Cl, In shares edges with 8 In, and corners with 4 In (In–Cl–In 156°).", "The strongest bonds, judged by their lengths, form layers, and the shortest contact between those is In–In at 3.42 Å.", "Another structure of this formula, a measured one (COD 2310999) in space group P2_13, lies 4 meV per atom below the crystal, which counts as a tie, and has nearly the same volume.", "The relaxed crystal is itself among the listed phases, one from the Materials Project, and the Materials Project or the COD lists a sample in its space group.", "No moments survive from a start with parallel spins.", "The band gap is indirect, from a point near k = (0.52, 0.02, 0) to a point near k = (0.43, 0, 0). At their nearest, the two edges' k-points lie 0.14 Å⁻¹ apart. The least direct gap lies at a point near k = (0.47, 0, 0). Here k is in the reciprocal axes of the conventional cell."]}, "run_times": {"relaxation_and_ground_state": ["The learned potential PET-MAD, first guess at the structure, which DFT may not use (4 atoms): 9 s on 4 vCPUs (AMD EPYC).", "r²SCAN+rVV10 single point (4 atoms, 72 k-points, spin-polarised): 6 s on 4 vCPUs (AMD EPYC).", "r²SCAN+rVV10 relaxation, 2 runs (4 atoms): 9 s (72 k-points, 8 steps) and 12 s (324 k-points, 5 steps) on 4 vCPUs (AMD EPYC).", "r²SCAN+rVV10 single point with band energies, 3 runs (4 atoms, 100 k-points): from 6 s (bands at 31 k-points) to 8 s (bands at 106 k-points) on 4 vCPUs (AMD EPYC), summing to 20 s.", "Together these used 3.7 vCPU-minutes."]}}